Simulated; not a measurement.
{"formula": "RaPtTeO6", "space_group": "P312", "property": "refractive index and optical absorption", "method": {"name": "r²SCAN by independent particles, moved to HSE06's gap, without excitons, local fields, phonons or spin–orbit coupling", "program": "dft", "known_error": "In our tests on 54 crystals with direct gaps over 1.2 eV, it missed the refractive index measured below the gap by 3% on average, while Abbe numbers were about a quarter too high, and absorption near the edge was often only half the measured."}, "notes": ["If p, d or f levels of Pt and Te form a band edge, spin–orbit coupling mixes them, which can brighten a weak or forbidden transition, though not one that parity forbids, and can shrink the spread between polarisations.", "If this gap lies between the filled and the empty d levels of Pt, excitations within that shell can absorb light far below it.", "The onsets share the error of HSE06's gap. We have no test on such crystals, and in our tests on nine compounds of Pd, Pt or Ir without moments, none an oxide, fluoride or chloride, HSE06 missed the measured gap by 0.3 eV on average, either way.", "Coordinates of k are in the reciprocal axes of the conventional cell.", "The remaining notes are on the crystal's structure and ground state.", "Nearly all the compounds of Ra from which the hull is built are copies of like elements' compounds, so a missing competing phase is likelier than usual.", "In our tests on compounds of Rh, Ir, Pd, Pt or Au with oxygen or a halogen, the gap in r²SCAN was typically 30 to 50% narrower than HSE06's, which may itself be too wide.", "With spin–orbit coupling a gap in r²SCAN is usually too narrow, so it needn't be nearer the real one than the gap without."], "caution": "Some of these results are doubtful; see the notes after them.", "values": {"refractive_index_at_long_wavelengths": 1.99, "electronic_permittivity": 3.97, "refractive_index_at_589_nm": 2.04, "refractive_index_at_589_nm_by_polarisation": {"across c": 2.09, "along c": 1.94}, "birefringence_at_long_wavelengths": 0.128, "birefringence_at_589_nm": 0.148, "abbe_number": 26, "onset_of_direct_absorption_at_1_per_μm_eV": 4.01, "onset_above_band_gap_eV": 0.1, "onset_of_direct_absorption_at_10_per_μm_eV": 4.24, "direct_absorption_at_589_nm_per_μm": 0, "efficiency_of_an_ideal_solar_cell_0.5_μm_thick_by_direct_absorption_percent": 0.0}, "structure": {"cell": {"a": 5.268, "c": 6.022}, "sites": [["Ra", "1a", 0, 0, 0], ["Pt", "1d", "1/3", "2/3", 0.5], ["Te", "1f", "2/3", "1/3", 0.5], ["O", "6l", 0.379, 0.01, 0.681]], "relaxed_in": "r²SCAN", "starting_structure": "a guess, made by putting other elements into another crystal's structure, with its cell estimated from like compounds, by learned potentials and a fit to DFT's volumes"}, "ground_state": {"method": "r²SCAN", "program": "dft", "energy_above_hull_meV_per_atom": 0, "magnetic_order": "none"}, "notes_on_the_results": {"notes": ["Every transition is moved up by 1.30 eV, which makes the least direct gap 3.92 eV, as in HSE06. That is also its band gap.", "The transition across r²SCAN's least direct gap, at a point near k = (0.33, 0.33, 0.03), is weak: its Kane energy 2|p|²/m is 0.06 eV, as a mean over polarisations (0.00 across c and 0.18 along c). The first transition at that point whose mean Kane energy is 1 eV or more lies 1.76 eV higher.", "Some polarisation reaches 1 per μm at 3.93 eV, and at 4.08 eV all of them do, a spread of 0.15 eV. By axis, it is first reached at 4.08 eV across c and 3.93 eV along c.", "Up to 11 eV, the mean ε₂, smoothed by 0.1 eV, has 5 peaks, of which the lowest in energy and the most prominent are 1.9 at 4.7 eV, 5.0 at 6.1 eV, 4.9 at 7.0 eV and 5.1 at 7.5 eV.", "Spin–orbit coupling, which is left out, narrows the least direct gap by 0.20 eV, and may move the onsets by as much."]}, "run_times": {"this_property": ["HSE06 single point with band energies (9 atoms, 81 k-points, bands at 5 k-points): 38 s on 16 vCPUs (Intel Xeon).", "r²SCAN single point with independent-particle optics, 2 runs (9 atoms, 150 k-points): 27 s (1 k-point for the optics, 26 empty bands) and 16 min (41 empty bands, k·p interpolation between the k-points) on 4 vCPUs (Intel Xeon).", "Together these used 75 vCPU-minutes."]}}